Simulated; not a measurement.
{"formula": "CaSO4", "space_group": "Pnma", "property": "dielectric response", "method": {"name": "r²SCAN perturbation theory, at 0 K", "program": "dft", "known_error": "In our tests against measurements, in r²SCAN, electronic permittivities of main-group and closed-shell compounds were typically 4% too high (65 crystals)."}, "notes": ["The indices and the reflectance, at normal incidence, hold well below the gap and above the vibrations, and the polarisability is by Clausius and Mossotti's relation. A single permittivity is a mean over directions, and the single index and the reflectance follow from the mean electronic permittivity. The principal indices are listed lowest first, and the birefringence is their spread.", "Tensors have x along a and y in the plane of a and b, and a Born tensor is that of the atom at its site's listed position, with a row for each direction of the field. An element's sites are numbered in the structure's order.", "The listed frequencies are harmonic, at Γ and transverse, with each degenerate set given once, and a negative one is imaginary. Stability away from Γ wasn't calculated.", "The remaining notes are on the crystal's structure and ground state.", "The gap in r²SCAN is typically 20 to 30% too narrow, by our tests."], "values": {"static_permittivity": null, "electronic_permittivity": 2.73, "ionic_permittivity": null, "refractive_index": 1.65, "principal_refractive_indices": [1.638, 1.659, 1.66], "birefringence": 0.022, "reflectance_below_the_gap": 0.06, "electronic_polarisability_Å3_per_formula_unit": 6.17, "static_permittivity_tensor": null, "electronic_permittivity_tensor": [[2.76, 0, 0], [0, 2.75, 0], [0, 0, 2.68]], "born_charges_e": [{"site": "Ca", "mean": 2.61, "tensor": [[2.69, 0, -0.41], [0, 2.57, 0], [-0.4, 0, 2.56]]}, {"site": "S", "mean": 3.52, "tensor": [[3.49, 0, 0.14], [0, 3.73, 0], [0.02, 0, 3.36]]}, {"site": "O1", "mean": -1.48, "tensor": [[-1.6, 0, 0.5], [0, -1.16, 0], [0.54, 0, -1.69]]}, {"site": "O2", "mean": -1.52, "tensor": [[-2.07, 0, 0.65], [0, -1.07, 0], [0.66, 0, -1.42]]}, {"site": "O3", "mean": -1.57, "tensor": [[-1.26, -0.01, -0.05], [0, -2.03, 0.53], [0.01, 0.52, -1.4]]}], "infrared_active_frequencies_cm-1": [46, 113, 136, 151, 160, 162, 181, 233, 234, 248, 258, 454, 468, 472, 591, 594, 601, 636, 661, 991, 995, 1064, 1112, 1134, 1185, 1249], "permittivity_that_each_adds": null, "other_optical_frequencies_cm-1": [-98, -43, 38, 76, 102, 122, 128, 131, 139, 155, 158, 168, 177, 188, 190, 200, 204, 209, 212, 213, 228, 292, 437, 437, 454, 463, 491, 583, 607, 615, 616, 620, 636, 662, 998, 1003, 1064, 1093, 1094, 1103, 1157, 1158, 1195], "highest_polar_longitudinal_frequency_cm-1": 1274}, "measured": ["Measured on CaSO4 (anhydrite, Cmcm): electronic permittivity 2.5 (polycrystal, optical frequencies).", "Measured on CaSO4 (anhydrite, Cmcm): electronic permittivity 2.5 (polycrystal, at optical frequencies).", "Measured on CaSO4 (Cmcm): highest zone-centre phonon 1160 cm⁻¹ (Raman).", "Measured on CaSO4 (anhydrite, Cmcm): refractive index 1.575.", "Measured on CaSO4 (anhydrite, Cmcm): refractive index 1.575 (at 589 nm, single value).", "Measured on CaSO4 (anhydrite, Cmcm): size of the birefringence 0.043 (single crystal, at 589 nm, maximum birefringence).", "Measured on CaSO4 (anhydrite, Cmcm): size of the birefringence 0.044 (at 589 nm).", "Measured on CaSO4 (anhydrite, Cmcm): size of the birefringence 0.044 (at 589 nm, gamma minus alpha)."], "structure": {"cell": {"a": 7.811, "b": 5.3, "c": 6.826}, "sites": [["Ca", "4c", 0.1924, 0.25, 0.1786], ["S", "4c", 0.0529, 0.25, 0.6772], ["O", "4c", 0.1991, 0.25, 0.54], ["O", "4c", 0.3884, 0.25, 0.9251], ["O", "8d", 0.0637, 0.0208, 0.8029]], "relaxed_in": "r²SCAN", "starting_structure": "a calculated one from the Materials Project"}, "ground_state": {"method": "r²SCAN", "program": "dft", "energy_above_hull_meV_per_atom": 44, "magnetic_order": "none"}, "notes_on_the_results": {"notes": ["The static permittivity is too unsure to count as a result. A vibration at Γ is imaginary, at 98i cm⁻¹, so in r²SCAN the crystal would distort, unless zero-point motion or heat holds it. The ions' response holds only at a minimum. Moving the atoms along the vibration at 98i cm⁻¹ would lower the space group to P2_1/c. As calculated, the static permittivity would be 8.05 along a, 53.6 along b and 9.84 along c, with a mean of 23.8.", "The lowest optical vibration's kinetic energy is 59% O and 41% Ca, and the highest one's 56% O and 44% S.", "By site, the lowest vibration's kinetic energy is 41% Ca, 25% O3, 23% O2 and 11% O1.", "The structure's symmetry forbids piezoelectricity.", "The remaining notes are on the crystal's structure and ground state.", "The crystal lies 44 meV per atom above another structure of this formula, a measured one (COD 9017811) in space group Cmcm."]}, "run_times": {"this_property": ["r²SCAN DFPT Γ-point phonons, permittivity and Born charges with their ground state (24 atoms, 36 k-points, further k-points of its own for the field's response): 34 s on 16 vCPUs (AMD EPYC)."]}}